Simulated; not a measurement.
{"formula": "BaZrSi2O7", "space_group": "P2_1/c", "property": "band gap", "method": {"name": "HSE06, without phonons or spin–orbit coupling, but for the values that name the coupling", "program": "dft"}, "notes": ["HSE06's band edges were sought on its k-mesh, at points where the ground state's bands lie at or near their edges, and where its own levels pointed to a narrower gap. So a place that symmetry doesn't fix is usually taken from those bands, and is only rough.", "Coordinates of k are in the reciprocal axes of the conventional cell."], "structure": {"cell": {"a": 7.942, "b": 8.282, "c": 10.142, "beta": 111.84}, "sites": [["Ba", "4e", 0.2199, 0.0251, 0.1995], ["Zr", "4e", 0.2432, 0.0131, 0.7539], ["Si", "4e", 0.1752, 0.7114, 0.9589], ["Si", "4e", 0.4452, 0.2448, 0.5454], ["O", "4e", 0.0191, 0.6014, 0.8463], ["O", "4e", 0.1443, 0.5996, 0.4082], ["O", "4e", 0.1879, 0.6946, 0.1209], ["O", "4e", 0.3134, 0.2216, 0.8833], ["O", "4e", 0.3441, 0.1358, 0.6258], ["O", "4e", 0.3673, 0.6504, 0.9451], ["O", "4e", 0.4934, 0.5877, 0.3671]], "relaxed_in": "r²SCAN", "starting_structure": "a guess, made by putting other elements into another crystal's structure, and relaxing or resizing it with learned potentials"}, "values": {"band_gap_eV": 6.66, "gap_type": "indirect, but nearly direct", "valence_top_at": "Γ", "conduction_bottom_at": "near k = (0.31, 0, −0.08)", "least_direct_gap_eV": 6.67, "least_direct_gap_at": "near k = (0.17, 0, −0.04)", "band_gap_with_spin_orbit_eV": 6.65}, "ground_state": {"method": "r²SCAN", "program": "dft", "energy_above_hull_meV_per_atom": 0, "band_gap_eV": 5.47, "magnetic_order": "none"}, "notes_on_the_results": {"notes": ["At their nearest, the two edges' k-points lie 0.25 Å⁻¹ apart.", "The gap with spin–orbit coupling is HSE06's, less the 0.01 eV that the coupling takes from the gap in r²SCAN on this structure."], "on_the_method": {"known_error": "In our tests on 19 crystals other than halides to which it gave over 6 eV, HSE06 missed the measured gap, mostly an edge of absorption, by 0.65 eV on average, and was usually too narrow."}}, "run_times": {"this_property": ["HSE06 single point with band energies (44 atoms, 12 k-points, bands at 8 k-points): 66 s on 16 vCPUs (AMD EPYC).", "r²SCAN+SOC single point with band energies (44 atoms, 16 k-points, with a search for the band edges over many further k-points): 52 s on 16 vCPUs (AMD EPYC).", "Together these used 31 vCPU-minutes.", "Of these, the runs added for a study of the band edges with spin–orbit coupling (methods run: r²SCAN+SOC) used 14 vCPU-minutes.", "A calculation may also rest on runs that weren't added for it."]}}